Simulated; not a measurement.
{"formula": "PtCu2Zn", "space_group": "P4/mmm", "property": "orbital make-up of the electronic states", "method": {"name": "r²SCAN, with Löwdin's projections of the states", "program": "our DFT code", "known_error": "In our tests on 61 crystals, our DFT code and VASP agreed within 0.05 eV on a centre and 1 point on a share nine times in ten, but another choice of orbitals often changes a share by 10 to 60% of itself, and typically moves a centre by 0.1 eV, or by 0.3 for an early metal's d and 0.7 for a metal's p."}, "notes": ["Our DFT code projects the states on free atoms' orbitals, made orthogonal by Löwdin's method, and our own script averages over energy, so counts and shares are approximate.", "A shell's centre is the mean energy of the middle 80% of its filled states, over all its element's atoms, and its marks are the means around their 10% and 90% points. Its count includes its share of the bonds, so a formally empty shell has one too.", "In our tests against measurement (in arXiv:1505.05245 and arXiv:2007.11150), r²SCAN put the d states of Zn and Cd 1.6 to 3.2 eV too high.", "Energies are from the Fermi level, and states are counted down to −12 eV, or −17 for Zn 3d. A shell may have gaps between its marks, so its centre is a mean and needn't be a level. Weight in a distant band can pull a mark far out, and the centre too.", "Densities of states are of both spins, and are converged to about 5%, except beside narrow peaks and in dips. Those at the Fermi level are averaged over about 0.1 eV, so beside a steep edge they take in its tail.", "These states are calculated without spin–orbit coupling, which would split Pt 5d."], "caution": "Some of these results are doubtful; see the notes after them.", "structure": {"cell": {"a": 3.691, "c": 3.78}, "sites": [["Pt", "1a", 0, 0, 0], ["Cu", "2e", 0, 0.5, 0.5], ["Zn", "1c", 0.5, 0.5, 0]], "relaxed_in": "r²SCAN", "starting_structure": "a calculated one from the Open Quantum Materials Database"}, "values": {"filled_shells": {"Pt 5d": {"electrons_per_atom": 9.3, "centre_eV": -3.58, "lower_mark_eV": -5.9, "upper_mark_eV": -1.6}, "Cu 3d": {"electrons_per_atom": 9.8, "centre_eV": -2.98, "lower_mark_eV": -4.6, "upper_mark_eV": -1.8}, "Zn 3d": {"electrons_per_atom": 10.0, "centre_eV": -7.59, "lower_mark_eV": -7.9, "upper_mark_eV": -6.6}}, "states_at_the_fermi_level_per_eV_per_atom": 0.19, "mean_states_per_eV_per_atom_in_ranges_from_the_fermi_level": {"−1.5 to 0 eV": 0.41, "−0.3 to 0 eV": 0.19, "0 to 0.3 eV": 0.21, "0 to 1.5 eV": 0.28}, "shares_at_the_fermi_level_percent": {"Pt 5d": 20, "Cu 3d": 13, "Zn 3d": 1, "the rest": 66}, "states_at_the_fermi_level_per_eV_per_atom_of_its_element": {"Pt 5d": 0.16, "Cu 3d": 0.05, "Zn 3d": 0.009}}, "ground_state": {"method": "r²SCAN", "program": "our DFT code", "energy_above_hull_meV_per_atom": 0, "magnetic_order": "none"}, "notes_on_the_results": {"notes": ["Within 1.5 eV of the Fermi level the density of states, per eV and atom and averaged over about 0.1 eV, is highest (1.16) at the lower end of that range. Within 1.5 eV of the Fermi level it is lowest (0.19) at −0.15 eV.", "The rest of the states lies in shells that aren't named, such as most elements' outer s, or in no orbital, as between the atoms. At the Fermi level it is so large that the named shells are a poor description. Most metals' empty p shells aren't projected on, so their neighbours' counts and shares take in part of that weight."]}, "run_times": {"this_property": ["Our DFT code, r²SCAN single point with density of states (4 atoms, 900 k-points, 5,508-point k-mesh for the density of states): 24 s on 4 vCPUs (AMD EPYC)."]}}